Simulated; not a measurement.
{"formula": "Ti3VGe2C2", "space_group": "P3m1", "property": "magnetic ground state among collinear orders", "method": {"name": "r²SCAN", "program": "dft", "known_error": "On metals of V to Ni other than oxides and halides in our tests, it told rightly whether a magnet has a net moment or is an antiferromagnet in 82 of 96, made strong magnets' net moments 14% too large on average, and gave moments to 13 of 22 that have no magnetic order. Its competing phases and elements may have used any of our builds. Put on one zero, their energies agreed within 0.13 meV per atom in nine of ten, but about one magnetic run in fifty ended in another state."}, "notes": ["The moments are spins alone, and a site's is that within a sphere whose radius is about 0.4 of its atom's shortest bond.", "A label such as C2 counts that element's sites, in the structure's order.", "Moments that are too large can reverse the polarisation's sign, as they do in iron.", "In our tests r²SCAN made most magnetic metals' net moments too large, a few by over half. A weak moment can be several times too large, and even a large one may not be real."], "caution": "Some of these results are doubtful; see the notes after them.", "structure": {"cell": {"a": 3.059, "c": 12.721}, "sites": [["Ti", "1a", 0, 0, 0], ["Ti", "1a", 0, 0, 0.3269], ["Ti", "1b", "1/3", "2/3", 0.5097], ["V", "1b", "1/3", "2/3", 0.8254], ["Ge", "1a", 0, 0, 0.6724], ["Ge", "1b", "1/3", "2/3", 0.1636], ["C", "1c", "2/3", "1/3", 0.418], ["C", "1c", "2/3", "1/3", 0.9088]], "relaxed_in": "r²SCAN", "starting_structure": "a calculated one from the Open Quantum Materials Database"}, "values": {"magnetic_order": "ferromagnetic", "kind_of_order_is_decided_in_this_method": false, "net_moment_μB_per_formula_unit": 0.46, "magnetisation_T": 0.052, "site_moments_μB": {"V": 0.42, "C2": -0.03}, "spin_polarisation_at_fermi_level_percent": -1, "list_of_orders": [{"order": "spins opposed in none of the V–V pairs at 3.06 Å and all at 12.72 Å", "energy_meV_per_magnetic_atom": -0.3}, {"order": "parallel spins", "energy_meV_per_magnetic_atom": 0}, {"order": "spins opposed in none of the V–V pairs at 3.06 Å and half at 12.72 Å", "energy_meV_per_magnetic_atom": 0.1}, {"order": "spins opposed in 2/3 of the V–V pairs at 3.06 Å and all at 12.72 Å", "energy_meV_per_magnetic_atom": 18.2}]}, "ground_state": {"method": "r²SCAN", "program": "dft", "energy_above_hull_meV_per_atom": 11}, "notes_on_the_results": {"notes": ["By their coarse meshes of k-points, the list's energies can be several meV off.", "The polarisation is averaged over about 0.1 eV, and is negative since it favours the minority spin.", "The magnetic order is undecided, since the lowest states are too close to rank with confidence. One of them has opposed spins and no net moment, and the values are for another.", "This is the lowest state found from nine collinear starts. The list's distances and energies, per V, are from rougher runs with fewer k-points, on the structure relaxed from parallel spins. With the full k-points, and relaxed only where that promised a gain, the best other state lies 1.4 meV per V higher. The list leaves out further states, from +18.8 up."]}}